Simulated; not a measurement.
{"film": "amorphous In–Zn oxide (In:Zn = 1:1)", "defect": "one N in place of an O", "series": "N atoms in place of O in amorphous In–Zn oxide (In:Zn = 1:1), from site to site", "method": "Plane-wave PAW DFT in our DFT code, at the one k-point (¼, ¼, ¼) and at the film's own fixed lattice. r²SCAN found the structures, with the middle of a smooth cutoff at 330 eV in the searches and then at 540 eV. HSE06, DD-PBE0 and HISS are single points at those structures, at 510 eV. DD-PBE0 has 1/ε∞ = 0.248 of exact exchange, by the film's calculated ε∞, and HISS is a double range-separated hybrid. An even number of electrons was relaxed without spin, and then tested for a lower magnetic state in r²SCAN, but not in the hybrids. \"HSE06, relaxed\" is no single point, but has each structure converged again in HSE06. At each charge DFT relaxed starting structures about the site. Where a first round of those gave a form of the wanted sort, with an even number of electrons, a learned potential proposed more. The lowest form of that sort was taken, which needn't be the lowest in the cell. Where hops were searched, it then settled, step by step, into any lower minimum that it reaches with its charge kept, either over less than 0.2 eV or, if that minimum is no hop away, by a way no higher than its lowest hop. The film wasn't annealed about it. At −1 it's the ion N³⁻ at the chosen O's site, or within 2.5 Å of it. At 0 that N has one hole, and at +1 it's bonded to a neighbouring O, wherever the two then lie. A lone N with two holes, or one that is bonded to several O, wasn't searched. A single hole counts as trapped if two atoms have at least 0.45 of its spin in r²SCAN, by Hirshfeld's moments. r²SCAN tends to spread a hole, and to distort the film too little about it. It may find none where a hybrid would, and the hybrids' single points may bind one too weakly. That, or a missed form, would make the correlation energy U too low. A formation energy has the Fermi level at the same method's conduction edge, counts N from ½N₂ and O from ½O₂ at rest, and has Kumagai and Oba's correction for a charge's images. A level (q/q′) is the Fermi level at which those charges' lowest forms tie. Unless they say otherwise, levels are counted from the same method's conduction edge in the perfect cell, with its atoms at rest, so a positive one is in the band. The valence edge is that cell's highest filled level, and a level under it means that the holes would rather be in the band. Two charges' forms may lie at different places, and what is calculated from both then includes the energy of that move. The edges are from a 2×2×2 mesh through Γ. Electrons that spread over more than a quarter of the atoms are the band's, and give no value. Atoms' charges and spins, lengths and harmonic wavenumbers are r²SCAN's, the last with all but the defect's own atoms held. A free energy adds the ideal gases, those atoms' modes and an O₂'s spin states, less the chosen O's three modes for each O of the film that those atoms include or replace, and no other change in the film's vibrations or edges. To see whether the glass itself had relaxed, each of r²SCAN's forms was undone and relaxed, which can miss a gain. A form one hop away wasn't, and may include one. It's the end of a hop that was recorded, and others may end lower. In, Ga and Zn count as bonded to O, F or N within 2.65, 2.35 and 2.5 Å, and to Cl within 0.35 more. Two anions are bonded within 2.1 Å, or 2.3 with Cl. A metal's count of O leaves out an added O₂. Its bond to O is broken or made if it passes that length by 0.15 Å on both sides. Coordinates are in Å from the middle of the defect's anions, or from the O that has most of a lone hole, as are a form's distances to the chosen site and to other forms. The film's change leaves out any atom that is added or taken out, with its bonds.", "film's_making": "The film is modelled by 7 cubic, periodic and stoichiometric cells of 162 atoms, with no surface and no hydrogen of their own. A learned potential cooled each from a melt, at 10 K/ps from 1,900 to 700 K, at no pressure. 5 more of this film's cells were dropped for beginning to crystallise. r²SCAN relaxed the cells to zero pressure, though a cube keeps a shear stress of about 1 GPa, and aged them: it put a vacancy (neutral, and +2) or a proton at each O, or a hydride beside each metal atom, relaxed, undid that and relaxed again, and kept any form that was over 0.04 eV lower with no O–O or metal–metal bond. A wider search can still find lower ones. A sputtered or ALD film isn't made so, and its structure may differ.", "known_errors": "At 30 sites of ten such defects in three compositions, r²SCAN's search was repeated with up to twice the starts and other random shakes. Of their 55 forms, 51 kept their energy within 0.05 eV. The other four differed by 0.3 to 0.5 eV (20 to 35% of r²SCAN's mean gap), two each way, so a search can miss a lower form. In cells four times as large, relaxed again in r²SCAN at the lower cutoff and with no new search, 55 formation energies moved by 0.13 eV, and 39 levels by 0.12 (root mean squares; both about 9% of that gap). Those of charged added O, of two holes and of two trapped electrons moved by up to 0.5. At the same structures, 16 r²SCAN levels differed in VASP by 0.04 eV, and 47 formation energies by 0.08 (root mean squares; 3 and 6% of that gap). From each method's conduction edge, 27 two-electron levels of added O, and of N, F or Cl in an O's place, lay on average 0.60 eV higher in r²SCAN than in the RPA with G₀W₀'s edge, and 0.42 higher in HSE06 (20 and 14% of G₀W₀'s gap). DD-PBE0's and HISS's differed from the RPA's by 2 and 4% of it (root mean squares).", "lab_check": "No energy or level of this defect in an amorphous film was compared with a measurement, so those and their trends with composition are unchecked. In crystals, the enthalpies of making Zn₃N₂, GaN and InN from their metals' oxides and N₂, with O₂ given off, were compared with measured ones, at 298 K and with r²SCAN's harmonic modes. HSE06's were 8% too low (0.39 eV for each N; a root mean square), which misses our bar of 0.2 eV, DD-PBE0's 8%, r²SCAN's 6% and HISS's 3%. HSE06's changes between metals were off by 22% of the measured changes, within our bar of 50%. In crystalline ZnO, the (0/−1) level's depth under the conduction edge was compared with a measured optical threshold. HSE06's was 45% too shallow (0.95 eV), which misses our bar of 0.3 eV, r²SCAN's 72%, DD-PBE0's 30% and HISS's 27%, though a threshold can overstate a level's depth. There HSE06 puts most of the neutral form's hole on N, as is observed. The level's change between oxides is unchecked. HSE06's gap of amorphous InGaZnO₄ is 21% under measured ones, and DD-PBE0's and HISS's are 8 to 9% over.", "cell": {"atoms": "In36 Zn36 O90", "side_Å": 12.78, "film's_density_g/cm³": 6.32}, "site": "cell 6, site 82 (In3), an O that was chosen at random, apart from its cell's others", "that_O_in_the_perfect_film": {"its_metals_(and_how_many_O_each_has)": "In at 2.08 Å (5 O), In at 2.12 Å (6 O), In at 2.15 Å (6 O)", "Bader_charge_e": -1.27, "electron's_potential_energy_over_the_mean_at_O_eV": 0.04, "atoms_within_3.5_Å_of_it_xyz": "O 0.00 0.00 0.00; In 1.01 -0.97 -1.54; In -1.12 1.26 -1.28; In -0.01 -0.35 2.12; O -0.57 -0.31 -2.78; O 1.04 -2.19 1.85; O 0.68 2.67 -1.63; O -2.02 -1.12 2.24; O -0.45 1.68 2.73; Zn -3.10 -0.03 0.97; O 2.74 -1.71 -0.43; O 2.14 0.31 2.56; O -1.68 2.93 0.05; O -3.21 0.61 -0.92; Zn 2.80 -1.32 1.48"}, "cell's_gap_eV": {"r²SCAN": 0.87, "HSE06": 1.94, "DD-PBE0": 2.61, "HISS": 2.83, "HSE06, relaxed": 2.01}, "calculated_static_permittivity_in_the_correction": 14.6, "charges": [{"charge": "+1", "starting_structures": "33, of which 1 shared their charge with a band, or had no bond to hold it", "it_is": "N bonded to an O", "bonds": ["O–N at 1.554 Å"], "its_anions": [{"atom": "O", "its_metals_(and_how_many_O_each_has)": "Zn at 2.08 Å (4 O), In at 2.10 Å (5 O)", "Bader_charge_e": -0.89}, {"atom": "N", "its_metals_(and_how_many_O_each_has)": "Zn at 2.15 Å (3 O), In at 2.23 Å (5 O), In at 2.26 Å (5 O)", "Bader_charge_e": -0.84}], "from_the_chosen_site_Å": 0.95, "film's_change": {"furthest_move": "O by 1.81 Å", "move_over_0.5_Å": "8 O, 3 Zn and 3 In", "bonds_broken": "5 In–O and 4 Zn–O", "bonds_made": "4 In–O and 4 Zn–O"}, "atoms_within_3.5_Å_xyz": "O 0.75 0.10 -0.16; N -0.75 -0.10 0.16; Zn -0.60 -2.23 0.44; In 0.75 -0.35 -2.21; Zn 1.98 -0.48 1.41; In -0.79 0.09 2.38; In -1.81 1.50 -1.04; O 0.45 -1.68 1.98; O -1.22 0.05 -2.76; O 1.37 0.84 2.80; O -0.18 3.04 -1.38; In 1.83 2.58 -1.31", "its_own_atoms'_wavenumbers_cm⁻¹": [704, 587, 502, 393, 267, 230], "highest_filled_Kohn–Sham_level,_where_it's_over_the_valence_edge_and_lies_at_the_defect,_from_the_conduction_edge_eV": {"HSE06": -1.71, "DD-PBE0": -2.39, "HISS": -2.55, "HSE06, relaxed": -1.63}, "formation_energy_eV": {"r²SCAN": 5.6, "HSE06": 5.88, "DD-PBE0": 6.19, "HISS": 6.91, "HSE06, relaxed": 5.89}, "of_which_the_images'_correction_in_r²SCAN_eV": 0.02, "to_add_for_a_free_energy_eV": {"against": "1 bar of N₂ and 0.2 bar of O₂"}}, {"charge": "0", "starting_structures": "8, of which 1 shared their charge with a band, or had no bond to hold it", "its_anions": [{"atom": "N", "its_metals_(and_how_many_O_each_has)": "In at 2.15 Å (4 O), In at 2.16 Å (5 O), In at 2.20 Å (5 O)", "Bader_charge_e": -1.08, "spin": 0.85}], "atoms_with_at_least_0.1_of_the_hole's_spin": [{"atom": "N", "its_metals_(and_how_many_O_each_has)": "In at 2.15 Å (4 O), In at 2.16 Å (5 O), In at 2.20 Å (5 O)", "Bader_charge_e": -1.08, "spin": 0.85, "is_the_defect's_own_atom": true}], "from_the_chosen_site_Å": 0.04, "film's_change": {"furthest_move": "In by 0.06 Å"}, "atoms_within_3.5_Å_xyz": "N 0.00 0.00 0.00; In 1.07 -0.95 -1.60; In -1.11 1.29 -1.33; In 0.02 -0.35 2.17; O -0.54 -0.30 -2.84; O 1.09 -2.19 1.86; O -1.99 -1.12 2.26; Zn -3.07 -0.01 0.98; O 0.72 2.68 -1.65; O -0.42 1.70 2.75; O 2.80 -1.69 -0.44; O 2.18 0.32 2.56; O -3.21 0.61 -0.93; O -1.66 2.97 0.02; Zn 2.83 -1.31 1.46", "formation_energy_eV": {"r²SCAN": 4.45, "HSE06": 4.46, "DD-PBE0": 4.47, "HISS": 4.51, "HSE06, relaxed": 4.46}}, {"charge": "−1", "starting_structures": "25", "it_is": "a nitride ion", "its_anions": [{"atom": "N", "its_metals_(and_how_many_O_each_has)": "Zn at 2.02 Å (4 O), In at 2.10 Å (4 O), In at 2.14 Å (5 O), In at 2.17 Å (5 O)", "Bader_charge_e": -1.51}], "from_the_chosen_site_Å": 0.27, "film's_change": {"furthest_move": "Zn by 1.45 Å", "move_over_0.5_Å": "2 Zn", "bonds_broken": "2 Zn–O", "bonds_made": "2 Zn–O"}, "atoms_within_3.5_Å_xyz": "N 0.00 0.00 0.00; Zn -1.89 -0.67 0.17; In 1.20 -0.87 -1.49; In -0.77 1.48 -1.33; In 0.30 -0.23 2.14; O -0.31 -0.17 -2.88; O -1.70 -1.08 2.18; O 1.36 -2.10 1.89; O -3.01 0.66 -1.08; O -2.27 -2.08 -1.24; O -0.19 1.82 2.78; O -1.45 3.08 0.04; O 3.01 -1.59 -0.40; O 0.96 2.87 -1.62", "its_own_atoms'_wavenumbers_cm⁻¹": [643, 536, 391], "highest_filled_Kohn–Sham_level,_where_it's_over_the_valence_edge_and_lies_at_the_defect,_from_the_conduction_edge_eV": {"HSE06": -1.66, "DD-PBE0": -2.33, "HISS": -2.47, "HSE06, relaxed": -1.7}, "formation_energy_eV": {"r²SCAN": 4.31, "HSE06": 4.13, "DD-PBE0": 3.84, "HISS": 4.03, "HSE06, relaxed": 4.1}, "of_which_the_images'_correction_in_r²SCAN_eV": 0.09, "to_add_for_a_free_energy_eV": {"against": "1 bar of N₂ and 0.2 bar of O₂", "100 °C": -0.04}}], "between_the_charges'_forms_in_r²SCAN_Å": {"+1 and 0": 1.0, "+1 and −1": 1.1, "0 and −1": 0.2}, "levels_from_the_conduction_edge_eV": {"(+1/−1)": {"r²SCAN": -0.65, "HSE06": -0.88, "DD-PBE0": -1.17, "HISS": -1.44, "HSE06, relaxed": -0.9}, "(+1/0)": {"r²SCAN": -1.15, "HSE06": -1.42, "DD-PBE0": -1.72, "HISS": -2.39, "HSE06, relaxed": -1.43}, "(0/−1)": {"r²SCAN": -0.14, "HSE06": -0.33, "DD-PBE0": -0.62, "HISS": -0.48, "HSE06, relaxed": -0.36}}, "those_levels_over_the_valence_edge_eV": {"(+1/−1)": {"r²SCAN": 0.23, "HSE06": 1.07, "DD-PBE0": 1.44, "HISS": 1.4, "HSE06, relaxed": 1.12}, "(+1/0)": {"r²SCAN": -0.28, "HSE06": 0.52, "DD-PBE0": 0.89, "HISS": 0.44, "HSE06, relaxed": 0.58}, "(0/−1)": {"r²SCAN": 0.73, "HSE06": 1.61, "DD-PBE0": 1.99, "HISS": 2.35, "HSE06, relaxed": 1.65}}, "correlation_energy_U,_the_second_electron's_level_less_the_first's_eV": {"r²SCAN": 1.01, "HSE06": 1.09, "DD-PBE0": 1.1, "HISS": 1.91, "HSE06, relaxed": 1.07}, "stablest_of_these_charges_at_the_conduction_edge,_before_any_hop": {"r²SCAN": "−1", "HSE06": "−1", "DD-PBE0": "−1", "HISS": "−1", "HSE06, relaxed": "−1"}, "those_methods_agree_on_it": true, "notes": ["At charge +1, the film doesn't go back once the defect is undone, but in r²SCAN stays 0.12 eV over where it began.", "In r²SCAN the level (+1/0) is under the valence edge, so that charge's holes would rather be in the band."], "note_on_the_runs": "A run of rough relaxations has up to four, with the time of all and the steps of the longest.", "run_times": ["rough r²SCAN relaxations of a search, in our DFT code, 39 runs (162 atoms): 80 to 2,738 s each on 4 vCPUs (AMD EPYC, Intel Xeon).", "relaxations with a learned potential, and not DFT, 2 runs (162 atoms): 5 to 6 s each on one shared H100.", "r²SCAN relaxation and single point, in our DFT code, 5 runs (162 atoms): 205 to 590 s each on 8 vCPUs (AMD EPYC, Intel Xeon).", "single points in HSE06, DD-PBE0, HISS, with the search for lower states, in our DFT code, 2 runs (162 atoms): 39 to 41 s each on one H100.", "HSE06 relaxation and single point, in our DFT code, 3 runs (162 atoms): 25 to 46 s each on one H100.", "r²SCAN force constants by finite differences, in our DFT code, 3 runs (162 atoms): 185 to 523 s each on 8 vCPUs (AMD EPYC).", "single points in HSE06, DD-PBE0, HISS, with the search for lower states, in our DFT code (162 atoms): 2,046 s on 16 vCPUs (AMD EPYC).", "the molecule N₂ in each method, with its modes, in our DFT code (2 atoms): 198 s on 8 vCPUs (Intel Xeon).", "the molecule O₂ in each method, in our DFT code (2 atoms): 44 s on one H200.", "rough r²SCAN relaxations of a search, in our DFT code (162 atoms): 49 s on 8 vCPUs (AMD EPYC).", "single points in HSE06, DD-PBE0, HISS, with the search for lower states, in our DFT code (162 atoms): 38 s on one H200.", "HSE06 relaxation and single point, in our DFT code (162 atoms): 18 s on one H200.", "single points in r²SCAN, HSE06, DD-PBE0, HISS, with the search for lower states, in our DFT code (162 atoms): 113 s on one H200.", "single points in HSE06, with the search for lower states, in our DFT code (162 atoms): 34 s on one H200."]}